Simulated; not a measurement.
{"formula": "La2Y3Ag3", "space_group": "Immm", "property": "Bader charges", "method": {"name": "r²SCAN, with Bader's analysis of the density", "program": "our DFT code", "known_error": "In our tests on over 100 crystals, our DFT code's and VASP's mean charges of an element differed by 0.01 e in the median, and by about 0.3 e at most, in perchlorates, where our DFT code's match a calculation with all the electrons."}, "notes": ["Sites are numbered by element in the order of the structure's list, and are given only where an element's atoms differ by 0.05 e or more.", "A Bader charge is not an oxidation state: in a salt it's usually smaller, and in an alloy it also counts how the atoms share the space.", "Our own script averages the atoms' charges, and gives any maximum of the density on a bond between two like atoms of a non-metal or metalloid to those atoms.", "Electrons between the atoms, as in an electride, count as an atom's unless the density has a maximum there."], "values": {"mean_charges_e": {"La": 0.2, "Y": 1.47, "Ag": -1.61}, "charges_of_unlike_sites_e": {"Y1": 1.62, "Y2": 1.4, "Ag1": -1.5, "Ag2": -1.66}, "mean_basin_volumes_Å3": {"La": 32.3, "Y": 19.1, "Ag": 31.7}}, "structure": {"cell": {"a": 3.692, "b": 5.193, "c": 22.642}, "sites": [["La", "4i", 0, 0, 0.2255], ["Y", "2a", 0, 0, 0], ["Y", "4j", 0.5, 0, 0.3857], ["Ag", "2c", 0.5, 0.5, 0], ["Ag", "4j", 0.5, 0, 0.1067]], "relaxed_in": "r²SCAN", "starting_structure": "a calculated one from the Alexandria database"}, "ground_state": {"method": "r²SCAN", "program": "our DFT code", "energy_above_hull_meV_per_atom": 53, "magnetic_order": "none"}, "run_times": {"this_property": ["Our DFT code, r²SCAN single point with Bader charges (8 atoms, 480 k-points): 37 s on 4 vCPUs (AMD EPYC)."]}}